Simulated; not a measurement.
{"formula": "Co4Pt", "space_group": "I4/m", "property": "surface energy and work function", "of": {"face": "(1 2 1)", "termination": "Co4Pt, with Co4Pt at 2.09 Å beneath it as cut"}, "method": {"name": "r²SCAN on a slab", "program": "dft", "known_error": "In our r²SCAN tests on four faces of Fe and Ni, work functions were 0.25 to 1.0 eV too low, and Fe's mean surface energy matched measurement; other magnets' are untested."}, "notes": ["The slab was started in the crystal's magnetic order, and no other was tried at the face.", "The surface stress is rough: in our test on one face of a metal, it went from 0.8 to 1.9 N/m with the mesh and the thickness.", "The moments are sizes, for each element's outermost atoms, however deep those lie. Each is within a sphere whose radius is about 0.4 of its atom's shortest bond, so a change in that bond at the face changes the value by that alone.", "The cut breaks 31.7 Co–Co (2.46 to 2.62 Å) and 21.1 Co–Pt (2.57 to 2.58 Å) bonds per nm², for the two new faces together.", "The slab is bare and stoichiometric. A learned potential (PET-OMat) chose its cut and starting positions, from which r²SCAN relaxed it. A reconstruction may have been missed, and no other thickness was tried.", "The values leave out spin–orbit coupling.", "The remaining notes are on the crystal's structure and ground state.", "r²SCAN puts the magnetic metals Cr, Fe and Co too low in energy beside many of their compounds, so one that has been made can seem unstable, most of all where that element is among its competing phases.", "r²SCAN can give a metal moments that are too large, or that the real one lacks, and can choose the wrong order."], "structure": {"cell": {"a": 5.739, "c": 3.606}, "sites": [["Co", "8h", 0.192, 0.4047, 0], ["Pt", "2a", 0, 0, 0]], "relaxed_in": "r²SCAN", "starting_structure": "a calculated one from the Alexandria database", "slab": {"atoms": 25, "thickness_A": 10.5, "surface_cell": {"a": 4.44, "b": 6.76, "gamma": 71.1}}}, "values": {"surface_energy_J_per_m2": 2.0, "work_function_eV": 5.01, "tensile_surface_stress_averaged_over_directions_N_per_m": 2.5, "outer_atoms_move_out_from_slab_middle_A": {"Co": -0.09, "Pt": 0.06}, "moment_within_spheres_of_topmost_atoms_μB": {"Co": 2.08, "Pt": 0.4}, "their_moment_within_spheres_in_the_crystal_μB": {"Co": 2.04, "Pt": 0.4}}, "ground_state": {"method": "r²SCAN", "program": "dft", "energy_above_hull_meV_per_atom": 58, "magnetic_order": "ferromagnetic"}, "run_times": {"this_property": ["The learned potential PET-OMat, first guess at the structure, which DFT may not use (5 atoms): 8 s on 4 vCPUs (Intel Xeon).", "The learned potential PET-OMat, screening and relaxations of candidate slabs, 3 runs (at most 96 atoms): from 37 s (1 face) to 69 s (15 faces) on 16 vCPUs, summing to 2.6 min.", "r²SCAN relaxation in a fixed cell (25 atoms, 54 k-points, spin-polarised, cell with vacuum, 5 steps): 1.9 min on 16 vCPUs (AMD EPYC).", "r²SCAN single point, 2 runs (spin-polarised): 58 s (5 atoms, 3,718 k-points) and 2.2 min (25 atoms, 104 k-points, cell with vacuum) on 16 vCPUs (AMD EPYC).", "r²SCAN single point (5 atoms, 3,224 k-points, spin-polarised): 2.5 min on 4 vCPUs (Intel Xeon 6975P-C).", "r²SCAN relaxation in a fixed cell, 2 runs (spin-polarised, cell with vacuum): 41 s (15 atoms, 100 k-points, 5 steps) and 82 s (20 atoms, 81 k-points, 4 steps) on 16 vCPUs (AMD EPYC).", "r²SCAN single point, 3 runs (spin-polarised): from 53 s (5 atoms, 3,600 k-points) to 2.3 min (20 atoms, 169 k-points, cell with vacuum) on 16 vCPUs (AMD EPYC), summing to 4.2 min.", "Together these used 3.9 vCPU-hours.", "These runs were for 3 cuts of its faces together."]}}